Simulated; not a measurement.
{"formula": "Hf3Au4Si2", "space_group": "P-62m", "property": "relaxed structure and formation energy", "method": {"name": "r²SCAN", "program": "our DFT code", "known_error": "On alloys and other crystals with few anions or none in our tests, it missed measured formation enthalpies by 0.05 eV per atom and volumes by 1.5% on average. Its competing phases and elements may have used any of our builds. Put on one zero, their energies agreed within 0.13 meV per atom in nine of ten, but about one magnetic run in fifty ended in another state."}, "notes": ["A learned potential took the relaxation's first steps, and DFT finished it. No distortion of lower symmetry was looked for, except any that an order of spins or orbitals brings, so the crystal may be unstable against one.", "The values with spin–orbit coupling rest on a further run, with no atom moved. All the others leave it out. In our tests on six compounds, our DFT code and VASP differed by 0.01 eV per atom on average in the coupling's effect on the formation energy.", "The hull is built from a list of measured and predicted phases of these elements, in the same method. Most of those were relaxed by a learned potential and then loosely by DFT, which in a few left the potential's cell as it was.", "In our tests the cohesive energies of 22 transition metals missed by 0.4 eV per atom on average, and a compound carries its elements' errors in proportion.", "The states at the Fermi level are averaged over about 0.1 eV.", "A label such as Au1 counts that element's sites, in the structure's order.", "The formation energy is relative to hcp Hf, fcc Au and diamond Si.", "Our list of phases has no other structure of this formula, so none was compared."], "values": {"formation_energy_eV_per_atom": -0.57, "energy_above_hull_meV_per_atom": 52, "cohesive_energy_eV_per_atom": 5.25, "band_gap_eV": 0.0, "states_at_fermi_level_per_eV_per_atom": 0.33, "unenhanced_sommerfeld_coefficient_mJ_per_K2_per_mol_of_atoms": 0.78, "density_g_per_cm3": 14.36, "volume_Å3_per_atom": 17.72, "magnetic_order": "none", "formation_energy_with_spin_orbit_eV_per_atom": -0.605, "band_gap_with_spin_orbit_eV": 0.0, "states_at_fermi_level_with_spin_orbit_per_eV_per_atom": 0.32, "dimensions_of_bonding": 3, "is_polar": false, "nearest_neighbours_Å": {"Au–Si": 2.45, "Au–Au": 2.76, "Hf–Au": 2.78}, "neighbours": {"Hf": "7 Au (1 at 2.78, 2 at 2.91 and 4 at 3.19 Å), 4 Si at 2.87 Å and 4 Hf at 3.51 Å", "Au1": "6 Au at 2.76 Å and 3 Hf at 2.78 Å", "Au2": "2 Si at 2.45 Å (105° apart), 2 Au at 2.76 Å and 6 Hf (2 at 2.91 and 4 at 3.19 Å)", "Si": "3 Au at 2.45 Å and 6 Hf at 2.87 Å"}, "shortest_distances_of_other_pairs_Å": {"Si–Si": 3.89}, "lowest_mixture_of_other_formulas": [{"formula": "HfAu4", "space_group": "Pnma", "share_of_atoms": 0.556, "formation_energy_eV_per_atom": -0.433, "structure_is_by_analogy": true}, {"formula": "HfSi", "space_group": "Pnma", "share_of_atoms": 0.444, "formation_energy_eV_per_atom": -0.857, "structure_is_from": "the Materials Project"}], "energy_above_that_mixture_meV_per_atom": 52}, "structure": {"cell": {"a": 6.73, "c": 4.066}, "sites": [["Hf", "3f", 0.4132, 0, 0], ["Au", "1a", 0, 0, 0], ["Au", "3g", 0.7217, 0, 0.5], ["Si", "2d", "1/3", "2/3", 0.5]], "relaxed_in": "r²SCAN", "before_relaxation": {"source": "a guess, made by putting other elements into another crystal's structure, and relaxing or resizing it with learned potentials", "space_group": "P-62m", "cell": {"a": 6.827, "c": 3.925}, "sites": [["Hf", "3f", 0.4072, 0, 0], ["Au", "1a", 0, 0, 0], ["Au", "3g", 0.7193, 0, 0.5], ["Si", "2d", "1/3", "2/3", 0.5]]}}, "notes_on_the_results": {"notes": ["The relaxed crystal is itself among the listed phases, one built by analogy with a form of Hf₃Cu₄Si₂.", "No lower state came from starting with parallel spins."]}, "run_times": {"relaxation_and_ground_state": ["The learned potential PET-MAD, first guess at the structure, which DFT may not use (9 atoms): 10 s on 4 vCPUs (AMD EPYC).", "Our DFT code, r²SCAN single point, 5 runs (9 atoms): from 11 s (243 k-points, light settings) to 24 s (768 k-points) on 4 vCPUs (AMD EPYC), summing to 96 s.", "Our DFT code, r²SCAN relaxation (9 atoms, 324 k-points, 5 steps): 23 s on 4 vCPUs (AMD EPYC).", "Our DFT code, r²SCAN single point with band energies (9 atoms, 360 k-points, bands at 134 k-points): 11 s on 16 vCPUs (AMD EPYC).", "Our DFT code, r²SCAN single point with density of states (9 atoms, 175 k-points, 1,400-point k-mesh for the density of states): 25 s on 4 vCPUs (AMD EPYC).", "Our DFT code, r²SCAN+SOC single point with density of states (9 atoms, 175 k-points, 1,400-point k-mesh for the density of states): 24 s on 16 vCPUs (AMD EPYC).", "Together these used 20 vCPU-minutes."]}}